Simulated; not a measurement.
{"formula": "MnInCrSe3", "space_group": "Cmcm", "property": "relaxed structure and formation energy", "method": {"name": "r²SCAN", "program": "dft", "known_error": "On magnetic metals in our tests, it missed measured formation enthalpies by 0.08 eV per atom and volumes by 2% on average. Its competing phases and elements may have used any of our builds. Put on one zero, their energies agreed within 0.13 meV per atom in nine of ten, but about one magnetic run in fifty ended in another state."}, "notes": ["The hull is built from a list of measured and predicted phases of these elements, in the same method. Most of those were relaxed by a learned potential and then loosely by DFT, which in a few left the potential's cell as it was.", "In our tests the cohesive energies of 22 transition metals missed by 0.4 eV per atom on average, and a compound carries its elements' errors in proportion.", "The states at the Fermi level are averaged over about 0.1 eV.", "A label such as Se1 counts that element's sites, in the structure's order.", "Our list of phases has no other structure of this formula, so none was compared.", "Without a U, r²SCAN can turn an insulating sulfide or selenide with moments into a metal, as r²SCAN did GaV₄S₈ in our tests, though most such metals had no gap in HSE06 either.", "r²SCAN can give a metal moments that are too large, or that the real one lacks, and can choose the wrong order."], "caution": "Some of these results are doubtful; see the notes after them.", "values": {"formation_energy_eV_per_atom": -0.691, "energy_above_hull_meV_per_atom": 105, "cohesive_energy_eV_per_atom": 3.47, "band_gap_eV": 0.0, "states_at_fermi_level_per_eV_per_atom": 0.18, "unenhanced_sommerfeld_coefficient_mJ_per_K2_per_mol_of_atoms": 0.41, "density_g_per_cm3": 5.81, "volume_Å3_per_atom": 21.83, "magnetic_order": "ferrimagnetic", "kind_of_order_is_decided_in_this_method": true, "net_moment_μB_per_formula_unit": 1.46, "dimensions_of_bonding": 3, "is_polar": false, "nearest_neighbours_Å": {"Mn–Se": 2.45, "Cr–Se": 2.58, "In–Se": 3.05}, "neighbours": {"Mn": "4 Se (2 at 2.45 and 2 at 2.56 Å) and 2 In at 3.17 Å [MnSe₄, with angles of 96, 100 and 150°]", "In": "8 Se (2 at 3.05, 2 at 3.10 and 4 at 3.58 Å) and 2 Mn at 3.17 Å [1 more Se at 4.25 Å]", "Cr": "6 Se (4 at 2.58 and 2 at 2.67 Å) [CrSe₆ octahedron, angles 85 to 95°]", "Se1": "2 Mn at 2.56 Å, 2 Cr at 2.67 Å and 2 In at 3.05 Å", "Se2": "1 Mn at 2.45 Å, 2 Cr at 2.58 Å and 3 In (1 at 3.10 and 2 at 3.58 Å)"}, "shortest_distances_of_other_pairs_Å": {"Mn–Cr": 3.4, "Mn–Mn": 3.81, "In–In": 3.81, "Cr–Cr": 3.81}, "lowest_mixture_of_other_formulas": [{"formula": "MnCr2Se4", "space_group": "Fd-3m", "share_of_atoms": 0.583, "formation_energy_eV_per_atom": -0.9, "structure_is_by_analogy": true}, {"formula": "InSe", "space_group": "P6_3/mmc", "share_of_atoms": 0.167, "formation_energy_eV_per_atom": -0.682, "structure_is_from": "the Materials Project"}, {"formula": "MnSe", "space_group": "F-43m", "share_of_atoms": 0.167, "formation_energy_eV_per_atom": -0.94, "structure_is_from": "the Materials Project"}, {"formula": "In", "share_of_atoms": 0.083}], "energy_above_that_mixture_meV_per_atom": 105}, "structure": {"cell": {"a": 3.807, "b": 13.265, "c": 10.376}, "sites": [["Mn", "4c", 0, 0.4179, 0.25], ["In", "4c", 0, 0.7264, 0.25], ["Cr", "4a", 0, 0, 0], ["Se", "4c", 0, 0.0472, 0.25], ["Se", "8f", 0, 0.37, 0.0221]], "relaxed_in": "r²SCAN", "before_relaxation": {"source": "a calculated one from the Open Quantum Materials Database", "space_group": "Cmcm", "cell": {"a": 3.663, "b": 13.716, "c": 10.33}, "sites": [["Mn", "4c", 0, 0.3889, 0.25], ["In", "4c", 0, 0.7282, 0.25], ["Cr", "4a", 0, 0, 0], ["Se", "4c", 0, 0.0143, 0.25], ["Se", "8f", 0, 0.3717, 0.0112]]}}, "notes_on_the_results": {"notes": ["DFT reaches this structure both by itself and after a learned potential has taken the relaxation's first steps. No distortion of lower symmetry was looked for, except any that an order of spins or orbitals brings, so the crystal may be unstable against one.", "The crystal's relaxation moved far from the starting structure.", "Through its 4 Se, Mn shares edges with 3 In and 4 Cr, and corners with 2 Mn (Mn–Se–Mn 96°) and 4 In. Through its 8 Se, In shares faces with 2 In, edges with 3 Mn, 4 In and 6 Cr, and corners with 4 Mn and 4 Cr. Through its 6 Se, Cr shares edges with 4 Mn, 6 In and 2 Cr, and corners with 4 In and 2 Cr (Cr–Se–Cr 153°).", "The formation energy is relative to antiferromagnetic δ-Mn (lower in r²SCAN than its usual form), tetragonal In, antiferromagnetic bcc Cr and trigonal Se.", "The MnSe in the mixture lies 40 meV per atom below its usual form, which is in space group Fm-3m (COD 1541251).", "Its electrons could fill whole bands, but these overlap the next by at least 1.33 eV."]}, "run_times": {"relaxation_and_ground_state": ["The learned potential PET-OMat, first guess at the structure, which DFT may not use (12 atoms): 8 s on 4 vCPUs (AMD EPYC).", "r²SCAN single point, 2 runs (12 atoms, spin-polarised): 18 s (40 k-points) and 20 s (48 k-points) on 4 vCPUs (AMD EPYC).", "r²SCAN single point, 22 runs (spin-polarised): from 12 s (12 atoms, 160 k-points, light settings) to 32 s (24 atoms, 96 k-points, light settings) on 16 vCPUs (AMD EPYC), summing to 7.2 min.", "r²SCAN relaxation, 4 runs (spin-polarised): from 14 s (12 atoms, 81 k-points, 9 steps) to 66 s (24 atoms, 90 k-points, 7 steps) on 16 vCPUs (AMD EPYC), summing to 2.3 min.", "r²SCAN single point with band energies (12 atoms, 432 k-points, bands at 160 k-points, spin-polarised): 44 s on 16 vCPUs (AMD EPYC).", "Together these used 2.8 vCPU-hours."]}}